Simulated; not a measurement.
{"formula": "Mg6Rh2Cu", "space_group": "P-3m1", "property": "plasma frequency and Fermi velocity", "method": {"name": "r²SCAN", "program": "The DFT code and BoltzTraP2 26.3.1", "known_error": "In our tests on 28 metals, its plasma frequencies missed the measured ones by 13% in the median and were mostly too high, most of all in the magnets Fe and FeSn, at 1.7 and 2.6 times the measured."}, "notes": ["BoltzTraP2 interpolated the bands from 429 irreducible k-points. The sums over the Fermi surface are at 300 K, without spin–orbit coupling. The plasma frequency is Drude's, unscreened. All electrons are taken to have one mean free path λ, which isn't calculated. Correlations that make electrons heavier are left out."], "structure": {"cell": {"a": 4.525, "c": 8.44}, "sites": [["Mg", "2c", 0, 0, 0.2993], ["Mg", "2d", "1/3", "2/3", 0.093], ["Mg", "2d", "1/3", "2/3", 0.4374], ["Rh", "2d", "1/3", "2/3", 0.7644], ["Cu", "1a", 0, 0, 0]], "relaxed_in": "r²SCAN", "starting_structure": "a calculated one from the Alexandria database"}, "values": {"plasma_frequency_eV": 5.42, "rms_fermi_velocity_1e5_m_per_s": 6.23, "resistivity_times_mean_free_path_1e-16_ohm_m2": 11.4, "lowest_plasma_frequency_eV": 5.08, "highest_plasma_frequency_eV": 5.57, "resistivity_times_mean_free_path_along_best_axis_1e-16_ohm_m2": 11.0, "resistivity_times_mean_free_path_along_worst_axis_1e-16_ohm_m2": 12.5}, "ground_state": {"method": "r²SCAN", "program": "dft", "energy_above_hull_meV_per_atom": 60, "magnetic_order": "none"}, "notes_on_the_results": {"notes": ["The plasma frequency is 5.57 eV in the ab plane and 5.08 along c, with a root mean square of 5.42. On their own k-mesh, these sums have 0.48 states per eV and atom at the Fermi level.", "The resistivity times λ is 11.0 × 10⁻¹⁶ Ω m² in the ab plane and 12.5 along c, with a harmonic mean of 11.4."]}, "run_times": {"this_property": ["r²SCAN single point with band energies (9 atoms, 375 k-points, bands at 69 k-points): 22 s on 4 vCPUs (Intel Xeon).", "r²SCAN single point with band energies, 4 runs (9 atoms, 375 k-points): from 11 s (bands at 192 k-points) to 19 s (bands at 320 k-points) on 16 vCPUs (Intel Xeon), summing to 59 s.", "BoltzTraP2, band interpolation and Boltzmann transport, 3 runs (9 atoms, 6 bands): from 8 s (69 irreducible k-points) to 11 s (429 irreducible k-points) on 4 vCPUs (AMD EPYC), summing to 27 s.", "Together these used 19 vCPU-minutes."]}}